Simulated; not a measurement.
{"formula": "C20H16F2Ge", "space_group": "Cc", "property": "relaxed structure and formation energy", "method": {"name": "r²SCAN+rVV10", "program": "dft", "known_error": "On molecular and organic crystals with hydrogen in our tests, none with a Hubbard U, it put 14 formation energies 0.1 eV per atom below their measured enthalpies, and made volumes 5% too small, on average. Its competing phases and elements may have used any of our builds. Put on one zero, their energies agreed within 0.13 meV per atom in nine of ten, but about one magnetic run in fifty ended in another state."}, "notes": ["The hull is built from a list of measured and predicted phases of these elements, in the same method. Most of those were relaxed by a learned potential and then loosely by DFT, which in a few left the potential's cell as it was.", "The formation energy leaves out zero-point energy, which matters with so much hydrogen.", "The cohesive energy is relative to free atoms, and not to free molecules.", "An organic compound can lie far above the hull and still keep, since its bonds change only over high barriers.", "The groups are judged by their atoms' distances, and leave out bonds to metals.", "A label such as C1 counts that element's sites, in the structure's order.", "Our list of phases has no other structure of this formula, so none was compared.", "In a crystal of molecules, the gap in r²SCAN+rVV10 was typically 35 to 45% narrower than by G₀W₀ in our tests."], "structure": {"cell": {"a": 9.995, "b": 28.742, "c": 7.167, "beta": 128.65}, "sites": [["Ge", "4a", 0.0026, 0.139, 0.004], ["C", "4a", 0.0283, 0.0757, 0.3437], ["C", "4a", 0.1054, 0.3929, 0.7812], ["C", "4a", 0.1026, 0.4414, 0.7803], ["C", "4a", 0.1106, 0.0433, 0.5286], ["C", "4a", 0.1173, 0.0974, 0.2758], ["C", "4a", 0.1561, 0.1715, 0.791], ["C", "4a", 0.1678, 0.172, 0.9957], ["C", "4a", 0.2221, 0.3691, 0.9942], ["C", "4a", 0.2159, 0.466, 0.9916], ["C", "4a", 0.2227, 0.3144, 0.4707], ["C", "4a", 0.2643, 0.1992, 0.7782], ["C", "4a", 0.2819, 0.0323, 0.6462], ["C", "4a", 0.2938, 0.1994, 0.1904], ["C", "4a", 0.2905, 0.0872, 0.4003], ["C", "4a", 0.3324, 0.4421, 0.2044], ["C", "4a", 0.3367, 0.3936, 0.2075], ["C", "4a", 0.3727, 0.055, 0.5854], ["C", "4a", 0.3803, 0.313, 0.5387], ["C", "4a", 0.384, 0.2278, 0.9692], ["C", "4a", 0.4013, 0.2272, 0.1774], ["H", "4a", 0.016, 0.3738, 0.6162], ["H", "4a", 0.0107, 0.4597, 0.6145], ["H", "4a", 0.0418, 0.0269, 0.5823], ["H", "4a", 0.0609, 0.1499, 0.6395], ["H", "4a", 0.1605, 0.287, 0.4947], ["H", "4a", 0.2225, 0.3313, 0.9937], ["H", "4a", 0.2146, 0.5038, 0.9922], ["H", "4a", 0.2535, 0.1988, 0.6179], ["H", "4a", 0.3076, 0.1996, 0.3532], ["H", "4a", 0.3431, 0.0059, 0.7842], ["H", "4a", 0.3624, 0.1042, 0.3527], ["H", "4a", 0.421, 0.4614, 0.3686], ["H", "4a", 0.3944, 0.4161, 0.753], ["H", "4a", 0.4635, 0.2509, 0.9565], ["H", "4a", 0.4976, 0.2486, 0.3283], ["H", "4a", 0.5073, 0.0475, 0.6793], ["F", "4a", 0.1248, 0.3524, 0.3611], ["F", "4a", 0.4697, 0.2728, 0.6491]], "relaxed_in": "r²SCAN+rVV10", "before_relaxation": {"source": "a measured one from the Crystallography Open Database", "space_group": "Cc", "cell": {"a": 10.239, "b": 29.17, "c": 7.32, "beta": 129.11}, "sites": [["Ge", "4a", 0, 0.1387, 0], ["C", "4a", 0.0307, 0.0764, 0.339], ["C", "4a", 0.1117, 0.3938, 0.7908], ["C", "4a", 0.1134, 0.4407, 0.7888], ["C", "4a", 0.1152, 0.0449, 0.5237], ["C", "4a", 0.1152, 0.0966, 0.2691], ["C", "4a", 0.1562, 0.1698, 0.8001], ["C", "4a", 0.163, 0.1719, 0.9956], ["C", "4a", 0.2241, 0.37, 0.9994], ["C", "4a", 0.2242, 0.4643, 0.9938], ["C", "4a", 0.2288, 0.316, 0.4705], ["C", "4a", 0.2674, 0.1955, 0.7928], ["C", "4a", 0.2812, 0.0352, 0.6386], ["C", "4a", 0.2817, 0.2, 0.1837], ["C", "4a", 0.2859, 0.0871, 0.3914], ["C", "4a", 0.3374, 0.4407, 0.2045], ["C", "4a", 0.3412, 0.3941, 0.2121], ["C", "4a", 0.3693, 0.0553, 0.5774], ["C", "4a", 0.3783, 0.316, 0.5391], ["C", "4a", 0.3829, 0.224, 0.9783], ["C", "4a", 0.392, 0.2258, 0.1733], ["H", "4a", 0.0331, 0.3774, 0.6485], ["H", "4a", 0.0376, 0.4568, 0.6448], ["H", "4a", 0.0574, 0.0302, 0.5699], ["H", "4a", 0.0753, 0.1507, 0.6708], ["H", "4a", 0.1422, 0.289, 0.462], ["H", "4a", 0.2224, 0.3374, 0.9996], ["H", "4a", 0.224, 0.4969, 0.9925], ["H", "4a", 0.2637, 0.1935, 0.6601], ["H", "4a", 0.2877, 0.2017, 0.3185], ["H", "4a", 0.3368, 0.0138, 0.7649], ["H", "4a", 0.3454, 0.1022, 0.3489], ["H", "4a", 0.4135, 0.4576, 0.346], ["H", "4a", 0.4165, 0.4161, 0.762], ["H", "4a", 0.4561, 0.2423, 0.9708], ["H", "4a", 0.474, 0.2448, 0.3024], ["H", "4a", 0.4842, 0.0479, 0.6585], ["F", "4a", 0.1257, 0.3519, 0.3514], ["F", "4a", 0.47, 0.2768, 0.661]]}}, "values": {"formation_energy_eV_per_atom": -0.052, "energy_above_hull_meV_per_atom": 251, "cohesive_energy_eV_per_atom": 5.11, "band_gap_eV": 4.32, "gap_is_direct": false, "least_direct_gap_eV": 4.34, "density_g_per_cm3": 1.52, "volume_Å3_per_atom": 10.31, "magnetic_order": "none", "covalent_groups_of_non_metals_per_formula_unit": {"C6H5": 3, "C2HF2": 1}, "dimensions_of_bonding": 0, "is_polar": true, "nearest_neighbours_Å": {"C–H": 1.08, "C–C": 1.33, "C–F": 1.34, "Ge–C": 1.93}, "neighbours": {"Ge": "4 C (1 at 1.93, 2 at 1.94 and 1 at 1.96 Å) [GeC₄ tetrahedron]", "C1, C2, C3, C4, C6, C8, C9, C11, C12, C13, C14, C15, C17, C19 and C20": "1 H at 1.08 to 1.09 Å and 2 C at 1.39 to 1.40 Å (C–C–C 120 to 121°)", "C5, C7 and C16": "2 C at 1.39 to 1.40 Å (119° apart) and 1 Ge at 1.93 to 1.94 Å", "C10": "1 H at 1.08 Å, 1 C at 1.33 Å and 1 F at 1.34 Å (C–C–F 120°)", "C18": "1 C at 1.33 Å, 1 F at 1.37 Å (C–C–F 116°) and 1 Ge at 1.96 Å", "H1, H2, H3, H4, H5, H6, H7, H8, H9, H10, H11, H12, H13, H14, H15 and H16": "1 C at 1.08 to 1.09 Å", "F1 and F2": "1 C at 1.34 to 1.37 Å"}, "lowest_mixture_of_other_formulas": [{"formula": "CH4", "space_group": "I-43m", "share_of_atoms": 0.513, "formation_energy_eV_per_atom": -0.258, "structure_is_from": "the Materials Project"}, {"formula": "C", "share_of_atoms": 0.41}, {"formula": "Ge3F8", "space_group": "P2_1/c", "share_of_atoms": 0.07, "formation_energy_eV_per_atom": -2.425, "structure_is_from": "the Materials Project"}, {"formula": "Ge", "share_of_atoms": 0.006}], "energy_above_that_mixture_meV_per_atom": 251}, "measured": ["Measured at 150 K: a = 10.239 Å, b = 29.170 Å, c = 7.320 Å and β = 129.11° (Inorganic Chemistry, 2002; COD 4318456). The relaxed volume is 5.2% smaller. In the measured cell, the relaxed fractional coordinates put every atom but H within 0.15 Å of its measured place, and every H within 0.30 Å. A measured place of H is often rough, above all where it was found with X-rays, which hardly see H and put it too near the atom that it is bonded to. One C atom's nearest C in the measured crystal lies at 1.27 Å, and in the relaxed one those two lie 1.33 Å apart. Either the calculation or the measurement may be at fault, since published coordinates are often much less sure than the cell."], "notes_on_the_results": {"notes": ["DFT reaches this structure both by itself and after a learned potential has taken the relaxation's first steps. No distortion of lower symmetry was looked for, except any that an order of spins or orbitals brings, so the crystal may be unstable against one.", "Its volume ends 5% smaller than in the measured structure from which it began. The calculation leaves out thermal and zero-point expansion.", "The strongest bonds, judged by their lengths, form separate GeC₂₀H₁₆F₂ groups, and the shortest contact between those is H–H at 2.11 Å. Between atoms other than H it is C–F at 3.18 Å.", "The formation energy is relative to diamond Ge, graphite, H₂ molecules and F₂ molecules.", "No moments survive from a start with parallel spins.", "The band gap is indirect, from the zone-boundary point k = (0, 1, 0) to a point near k = (0.11, 0, −0.53). The least direct gap lies at a point near k = (0.11, 0.33, −0.53). Here k is in the reciprocal axes of the conventional cell."]}, "run_times": {"relaxation_and_ground_state": ["The learned potential PET-MAD, first guess at the structure, which DFT may not use (78 atoms): 63 s on 4 vCPUs (AMD EPYC).", "r²SCAN+rVV10 single point, 2 runs (78 atoms, 12 k-points, spin-polarised): 45 to 46 s each on 16 vCPUs (Intel Xeon).", "r²SCAN+rVV10 relaxation, 3 runs (78 atoms): from 15 s (9 k-points, 9 steps) to 72 s (60 k-points, 2 steps) on 16 vCPUs, summing to 2.1 min.", "r²SCAN+rVV10 single point with band energies, 3 runs (78 atoms, 12 k-points): from 17 s (bands at 26 k-points) to 71 s (bands at 30 k-points) on 16 vCPUs, summing to 2.4 min.", "Together these used 1.7 vCPU-hours."]}}